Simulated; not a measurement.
{"formula": "CaAg8Zn4", "space_group": "I4/mmm", "property": "Bader charges", "method": {"name": "r²SCAN, with Bader's analysis of the density", "program": "our DFT code", "known_error": "In our tests on over 100 crystals, our DFT code's and VASP's mean charges of an element differed by 0.01 e in the median, and by about 0.3 e at most, in perchlorates, where our DFT code's match a calculation with all the electrons."}, "notes": ["Sites are numbered by element in the order of the structure's list, and are given only where an element's atoms differ by 0.05 e or more.", "A Bader charge is not an oxidation state: in a salt it's usually smaller, and in an alloy it also counts how the atoms share the space.", "Our own script averages the atoms' charges, and gives any maximum of the density on a bond between two like atoms of a non-metal or metalloid to those atoms.", "Electrons between the atoms, as in an electride, count as an atom's unless the density has a maximum there."], "values": {"mean_charges_e": {"Ca": 1.44, "Ag": -0.26, "Zn": 0.15}, "charges_of_unlike_sites_e": {"Ag1": -0.19, "Ag2": -0.32}, "mean_basin_volumes_Å3": {"Ca": 14.2, "Ag": 19.4, "Zn": 14.2}}, "structure": {"cell": {"a": 9.328, "c": 5.196}, "sites": [["Ca", "2a", 0, 0, 0], ["Ag", "8i", 0.3487, 0, 0], ["Ag", "8j", 0.2818, 0.5, 0], ["Zn", "8f", 0.25, 0.25, 0.25]], "relaxed_in": "r²SCAN", "starting_structure": "a calculated one from the Open Quantum Materials Database"}, "ground_state": {"method": "r²SCAN", "program": "our DFT code", "energy_above_hull_meV_per_atom": 0, "magnetic_order": "none"}, "run_times": {"this_property": ["Our DFT code, r²SCAN single point with Bader charges (13 atoms, 384 k-points): 41 s on 4 vCPUs (AMD EPYC)."]}}